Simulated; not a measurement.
{"formula": "CsNbB2O6", "space_group": "Pmn2_1", "property": "relaxed structure and formation energy", "method": {"name": "r²SCAN", "program": "dft", "known_error": "On oxides and halides in our tests, it missed measured formation enthalpies by 0.07 eV per atom and volumes by 1% on average. Its competing phases and elements may have used any of our builds. Put on one zero, their energies agreed within 0.13 meV per atom in nine of ten, but about one magnetic run in fifty ended in another state."}, "notes": ["The hull is built from a list of measured and predicted phases of these elements, in the same method. Most of those were relaxed by a learned potential and then loosely by DFT, which in a few left the potential's cell as it was.", "In our tests the cohesive energies of 22 transition metals missed by 0.4 eV per atom on average, and a compound carries its elements' errors in proportion.", "A label such as O1 counts that element's sites, in the structure's order.", "The formation energy is relative to bcc Cs, bcc Nb, α-rhombohedral B and O₂ molecules.", "Our list of phases has no other structure of this formula, so none was compared.", "In a wide-gap oxide of Ti, V, Nb, Ta, Mo or W, the gap in r²SCAN is typically 0 to 15% below the measured edge of absorption, by our tests."], "caution": "Some of these results are doubtful; see the notes after them.", "values": {"formation_energy_eV_per_atom": -2.715, "energy_above_hull_meV_per_atom": 0, "cohesive_energy_eV_per_atom": 6.37, "band_gap_eV": 3.81, "gap_is_direct": false, "least_direct_gap_eV": 4.0, "density_g_per_cm3": 3.86, "volume_Å3_per_atom": 14.79, "magnetic_order": "none", "dimensions_of_bonding": 3, "is_polar": true, "nearest_neighbours_Å": {"B–O": 1.35, "Nb–O": 1.79, "Cs–O": 3.12}, "neighbours": {"Cs": "8 O at 3.12 to 3.30 Å [5 more O at 3.74 to 3.83 Å]", "Nb": "6 O at 1.79 to 2.20 Å [NbO₆ octahedron, uneven bonds, angles 83 to 96°]", "B": "3 O (2 at 1.35 and 1 at 1.40 Å)", "O1": "2 B at 1.40 Å (125° apart) and 2 Cs at 3.19 and 3.21 Å", "O2": "2 Nb at 1.79 and 2.20 Å (180° apart)", "O3": "1 B at 1.35 Å, 1 Nb at 2.02 Å (B–O–Nb 134°) and 2 Cs at 3.12 and 3.26 Å", "O4": "1 B at 1.35 Å, 1 Nb at 1.97 Å (B–O–Nb 171°) and 1 Cs at 3.30 Å"}, "shortest_distances_of_other_pairs_Å": {"Cs–B": 3.59, "Cs–Cs": 4.0, "Nb–Nb": 4.0}, "lowest_mixture_of_other_formulas": [{"formula": "CsB3O5", "space_group": "P2_12_12_1", "share_of_atoms": 0.54, "formation_energy_eV_per_atom": -2.592, "structure_is_from": "the Materials Project"}, {"formula": "Cs2Nb4O11", "space_group": "Pnna", "share_of_atoms": 0.34, "formation_energy_eV_per_atom": -2.846, "structure_is_from": "the Materials Project"}, {"formula": "NbBO4", "space_group": "I4_1/amd", "share_of_atoms": 0.12, "formation_energy_eV_per_atom": -2.798, "structure_is_from": "the Materials Project"}], "energy_above_that_mixture_meV_per_atom": -12}, "measured": ["Measured at an unlisted temperature: a = 7.527 Å, b = 3.988 Å and c = 9.717 Å (Akella and Keszler, Journal of Solid State Chemistry, 1995; COD 1510644). The relaxed volume is 1.4% larger. In the measured cell, the relaxed fractional coordinates put every atom within 0.18 Å of its measured place.", "Measured: volume 14.58 Å³/atom (diffraction)."], "structure": {"cell": {"a": 7.579, "b": 3.996, "c": 9.766}, "sites": [["Cs", "2a", 0, 0.0305, 0], ["Nb", "2a", 0, 0.3859, 0.3897], ["B", "4b", 0.1632, 0.5111, 0.678], ["O", "2a", 0, 0.5346, 0.7439], ["O", "2a", 0, 0.937, 0.3889], ["O", "4b", 0.1765, 0.4408, 0.5429], ["O", "4b", 0.191, 0.4346, 0.2551]], "relaxed_in": "r²SCAN", "before_relaxation": {"source": "a measured one from the Crystallography Open Database", "space_group": "Pmn2_1", "cell": {"a": 7.527, "b": 3.988, "c": 9.717}, "sites": [["Cs", "2a", 0, 0.073, 0], ["Nb", "2a", 0, 0.3852, 0.3913], ["B", "4b", 0.1633, 0.509, 0.6784], ["O", "2a", 0, 0.535, 0.7453], ["O", "2a", 0, 0.94, 0.3904], ["O", "4b", 0.1782, 0.446, 0.5432], ["O", "4b", 0.1902, 0.437, 0.2677]]}}, "notes_on_the_results": {"notes": ["DFT reaches this structure both by itself and after a learned potential has taken the relaxation's first steps. Its relaxation looked for no distortion of lower symmetry, except any that an order of spins or orbitals brings. A separate calculation of its harmonic phonons, in the same method, gave an imaginary mode. That may mean that the crystal would distort at 0 K. These values are for the structure as given.", "Through its 6 O, Nb shares corners with 2 Nb (Nb–O–Nb 180°) and 4 B. Through its 3 O, B shares corners with 2 Nb and 1 B (B–O–B 125°). That count leaves out Cs.", "The relaxed crystal is itself among the listed phases, one from the Materials Project, and the Materials Project or the COD lists a sample in its space group.", "No moments survive from a start with parallel spins.", "The band gap is indirect, from the zone-boundary point k = (0, 0.5, 0) to Γ. The least direct gap lies at Γ. Here k is in the reciprocal axes of the conventional cell."]}, "run_times": {"relaxation_and_ground_state": ["r²SCAN single point, 3 runs (20 atoms): from 24 s (36 k-points, spin-polarised) to 28 s (126 k-points) on 4 vCPUs (AMD EPYC), summing to 76 s.", "r²SCAN relaxation (20 atoms, 36 k-points, 8 steps): 8 s on 16 vCPUs (AMD EPYC).", "r²SCAN relaxation (20 atoms, 24 k-points, 8 steps): 19 s on 4 vCPUs (AMD EPYC).", "r²SCAN single point with band energies (20 atoms, 36 k-points, bands at 68 k-points): 10 s on 16 vCPUs (AMD EPYC).", "r²SCAN single point with band energies, 2 runs (20 atoms, 36 k-points): 17 s (bands at 10 k-points) and 27 s (bands at 26 k-points) on 4 vCPUs (AMD EPYC).", "Together these used 14 vCPU-minutes."]}}